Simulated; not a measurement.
{"formula": "TiFeIrAl", "space_group": "F-43m", "property": "quasiparticle band gap", "method": {"name": "G₀W₀ from r²SCAN with the DFT code's correction for the incomplete basis, without phonons or spin–orbit coupling, but for the values that name the coupling", "program": "The DFT code, with the basis correction from", "known_error": "In our tests on 9 compounds of Fe, Co or Ni, G₀W₀ from r²SCAN with the basis correction and the self-energy's diagonal alone missed 9 measured band gaps by 0.3 eV on average (by 35% in the median) and by 0.4 at worst, and was too wide in 8 and too narrow in 1. Spin–orbit coupling was included in 7 of those tests."}, "notes": ["If the gap lies between d levels of Fe, it is among the least sure in GW, and can change by over 0.5 eV with the functional that GW starts from.", "For the gap with spin–orbit coupling, each band edge is moved as the coupling moves it in r²SCAN.", "Coordinates of k are in the reciprocal axes of the conventional cell."], "values": {"band_gap_eV": 0.54, "gap_type": "indirect, but nearly direct", "valence_top_at": "Γ", "conduction_bottom_at": "X", "least_direct_gap_eV": 0.6, "least_direct_gap_at": "Γ", "numerical_error_eV": 0.26, "quasiparticle_weight_at_valence_top": 0.72, "quasiparticle_weight_at_conduction_bottom": null, "gap_between_the_same_states_in_r²SCAN_eV": null, "gap_between_the_same_states_with_bare_exchange_eV": null, "band_gap_with_spin_orbit_eV": 0.51, "least_direct_gap_with_spin_orbit_eV": 0.58}, "structure": {"cell": {"a": 5.946}, "sites": [["Ti", "4a", 0, 0, 0], ["Fe", "4c", 0.25, 0.25, 0.25], ["Ir", "4d", 0.75, 0.75, 0.75], ["Al", "4b", 0.5, 0.5, 0.5]], "relaxed_in": "r²SCAN", "starting_structure": "a calculated one from the Open Quantum Materials Database"}, "ground_state": {"method": "r²SCAN", "program": "dft", "energy_above_hull_meV_per_atom": 0, "band_gap_eV": 0.6, "band_gap_with_spin_orbit_eV": 0.58, "magnetic_order": "none"}, "notes_on_the_results": {"notes": ["Other k-points, in another valley or along a flat band, lie so near an edge in energy that whether the gap is direct is too close to tell. Taken at face value, the conduction band is 0.03 eV higher at a point near k = (0.62, 0, 0) than at X.", "On 343 k-points, with the screening and the empty bands cut off at 100 eV, G₀W₀'s gap is an unconverged 0.79 eV at the final edges' k-points. Extrapolating the mesh, from 128 and 343 points, changes that by 0.00 eV. The DFT code's own correction for the incomplete basis, taken from two further runs on that finer mesh, one without it and one with it and with the program's own choice of bands and screening cutoff, changes it by −0.25 eV. An edge lies between the mesh's points, where the correction is interpolated. The numerical error is about ±0.26 eV, mostly from the basis. The basis's share of that error isn't measured for this crystal, but is taken as 40% of the correction, and at least 0.25 eV.", "The correction brings another state to the conduction bottom, at a k-point that only the coarser mesh has, so its change is estimated from like states. Its weight Z and the gaps between the same states aren't given.", "The compact d levels of Fe, Ir and Ti converge very slowly with the basis in GW, so where they form a band edge, the gap rests on the DFT code's correction for that basis, and may be off by a few tenths of an eV. Its accuracy isn't established for Ir and Ti, where the error may be larger.", "As is usual, this G₀W₀ takes only the self-energy's diagonal, and linearises the quasiparticle equation. The weights Z are from the runs without the basis correction.", "The DFT code gives the quasiparticle levels and their correction for the basis, and our own scripts extrapolate them in k-points and interpolate them onto a denser mesh of k-points."]}, "run_times": {"this_property": ["G₀W₀@r²SCAN quasiparticle energies with their ground state, 2 runs (4 atoms, 143 bands, 100 eV screening cutoff): 10 s (128 k-points) and 27 s (7×7×7 k-mesh) on 4 vCPUs (Intel Xeon).", "r²SCAN single point with band energies, 2 runs (4 atoms, 432 k-points): 4 s (bands at 1 k-point) and 5 s (bands at 26 k-points) on 4 vCPUs (Intel Xeon).", "G₀W₀@r²SCAN quasiparticle energies without the basis correction, with their ground state (4 atoms, 7×7×7 k-mesh, 143 bands, 100 eV screening cutoff): 24 s on 4 vCPUs (Intel Xeon).", "G₀W₀@r²SCAN quasiparticle energies with the basis correction, with their ground state (4 atoms, 7×7×7 k-mesh, 113 bands, 100 eV screening cutoff): 31 s on 4 vCPUs (Intel Xeon).", "r²SCAN+SOC single point with band energies (4 atoms, 7×7×7 k-mesh, with a search for the band edges over many further k-points): 12 s on 4 vCPUs (Intel Xeon).", "Together these used 7.5 vCPU-minutes."]}}